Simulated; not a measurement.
{"material": "amorphous SiO₂/largely crystalline HfO₂ with an oxide layer of 50% Be and 50% C, at 3.6×10¹⁴ cations/cm²", "family": "thinner and thicker dipole layers between amorphous silica and largely crystalline hafnia", "design": {"dopant": "Be", "codopant": "C", "share": 50, "cations": 4}, "added_cations_1e14_per_cm2": {"Be": 1.81, "C": 1.81}, "method": "Learned potentials made this structure. NEP89 quenched the two films, and PET-MAD relaxed them, and then, with every mass set to 25 u, melted the middle of the stack at 5000 K, held it at 3200 K for 4.5 ps, cooled it to 1400 K in 9 ps and then to 100 K, and relaxed it. r²SCAN at 500 eV (PAW, Γ point, dipole correction) then relaxed it for up to 12 steps, towards 0.12 eV/Å. Atoms tagged 0 stayed where the potentials put them, and those tagged 2 moved as one body. The undoped stacks' and crystalline oxides' values were calculated beforehand in the DFT code, with the same PAW files. A threshold shift is the vacuum step of a blank, which is the same stack with a layer of HfO₂, less this stack's. In trials with C alone, at eight cations a cell, no chain of bonds joined the silica to the hafnia in 12 of 16 cells. The shift of such a cell is that of two separate faces with the oxide between them, and not of a bonded gate stack. About half of the carbon was free CO₂. The blank's layer has as many cations as this one. What HSE06 adds to the blank is taken from a blank with eight. No cell was tested for whether bonds still join the silica to the hafnia.", "check_against_measurements": "At this dose the method failed its check. With La, Al and Y, mean shifts from the blank were 0.165 V off, where predicting no shift gives 0.166, though the three came out in the measured order. From the stack with no layer, which wasn't the check's zero, they were 0.05 V off. The measured values were interpolated or scaled from other doses, and the other elements and quantities are unchecked at this one. No measured shift was compared for Be. No measured shift was compared for C.", "limits": "There is no silicon channel, gate metal or fixed charge, and the layer was put at the interface by hand. The potentials have no explicit long-range electrostatics. PET-MAD's energies favour large dipoles more than r²SCAN's do, so it probably exaggerates differences between layers. The slab's free faces can set its gap. The melt's height is fixed by an assumed volume for each oxide, which the added thickness mostly repeats.", "note": "This is one small glass. Its step scatters from glass to glass by 0.6 to 1.2 V, depending on the layer, so only the mean of many is a prediction. A state's shares are as the DFT code divides it among the atoms, and another division would give other shares.", "zero_of_the_shifts": "The blank only adds HfO₂ to HfO₂, which should shift nothing, yet its vacuum step lies 0.21 ± 0.05 V from that of the stack with no layer, for an unknown cause. So the zero of these shifts is unsure by about that much, and those from the blank were mostly more negative than the measured ones. This layer's mean shift is negative from the blank and positive from the stack with no layer, so the calculation doesn't show which way it moves a threshold.", "threshold_shift_of_all_cells_V": {"mean": -0.078, "standard_error": 0.097, "cells": 120, "mean_from_the_stack_with_no_layer": 0.145}, "r2SCAN": {"vacuum_step_hafnia_less_silica_eV": -2.304, "slab_gap_eV": 4.057, "highest_filled_state_shares": {"O": 0.94, "Si": 0.03, "Hf": 0.0, "C": 0.0, "Be": 0.02}, "lowest_empty_state_shares": {"O": 0.39, "Si": 0.0, "Hf": 0.61, "C": 0.0, "Be": 0.0}, "threshold_shift_V": 2.012, "largest_force_left_eV_per_angstrom": 0.109, "dopants": {"Be": {"effective_coordination_number": 2.83, "oxygen_bond_angstrom": 1.524, "share_of_its_oxygens_on_Si": 0.33, "share_of_its_oxygens_on_Hf": 0.5}, "C": {"effective_coordination_number": 2.96, "oxygen_bond_angstrom": 1.274, "share_of_its_oxygens_on_Si": 0.0, "share_of_its_oxygens_on_Hf": 0.83}}, "Si_O_Si_bridges": 44, "oxygens_on_one_Si": 8, "O_O_bonds": 0}, "structure_from_the_learned_potentials": {"cell_angstrom": [10.5, 10.5, 28.0], "elements": "O O O O Si O O Si O Si O Si O O O O O Si Si O O Si Si Si O Si O O O Si O O O Si Si O O O Si O Si O O Si O Si O O Si O O O O O Si O O O O O O Si O Si Si O O O Si O O Si O O Hf O O O O O Hf O Hf Hf O O O Hf Hf O Hf Hf O O Hf Hf O O O O O O O O O Hf O O Hf Hf O O O O O O O Hf O O O Hf Hf Hf O Hf Hf O O O Hf O O O Hf O O O Hf O Hf O Hf O C O O Be O Be O O C O", "tags": "1110101011001110101010100111111101010000011100000000000110011100111100011122121222121121222221111111221212212122121121211121112222122112211121221111111111", "positions_angstrom": [[2.842, 5.527, 11.904], [8.042, 8.463, 9.879], [9.675, 2.121, 12.184], [5.884, 2.443, 5.769], [0.071, 0.959, 11.43], [0.564, 1.267, 5.684], [6.918, 2.15, 12.104], [8.22, 1.629, 8.569], [8.873, 6.039, 9.658], [3.167, 5.917, 10.401], [4.979, 0.571, 7.534], [3.121, 4.092, 7.952], [6.233, 10.144, 12.754], [0.25, 8.57, 10.044], [8.546, 0.437, 15.257], [8.508, 2.124, 5.529], [9.545, 10.146, 11.506], [9.2, 8.319, 6.146], [1.57, 8.141, 9.26], [8.0, 7.351, 5.54], [5.666, 0.716, 10.24], [5.835, 0.018, 8.787], [9.343, 8.656, 10.874], [1.862, 1.843, 9.046], [3.276, 1.653, 5.9], [4.302, 8.038, 9.223], [8.381, 2.224, 10.028], [3.463, 4.715, 9.395], [0.276, 5.542, 11.73], [1.502, 5.949, 12.752], [8.409, 4.436, 11.656], [1.874, 6.625, 9.709], [7.012, 6.582, 7.817], [9.26, 5.812, 11.25], [3.934, 6.487, 6.439], [2.977, 8.938, 9.57], [9.583, 1.3, 7.766], [5.411, 6.386, 5.744], [4.66, 1.943, 6.719], [0.157, 7.94, 5.497], [6.974, 6.236, 6.216], [1.429, 5.114, 14.1], [2.9, 2.032, 10.306], [8.32, 2.789, 11.542], [1.915, 0.639, 7.954], [9.534, 1.0, 6.162], [1.792, 3.168, 8.084], [2.84, 7.321, 5.579], [8.152, 7.243, 8.777], [7.395, 0.229, 8.381], [2.162, 9.77, 5.694], [4.149, 7.168, 7.88], [7.429, 4.682, 5.898], [3.195, 5.057, 6.664], [1.643, 8.293, 6.076], [4.302, 1.278, 12.36], [4.447, 6.943, 10.405], [9.048, 9.944, 5.895], [7.467, 2.858, 7.811], [9.076, 7.364, 11.876], [2.473, 2.94, 13.003], [5.812, 0.946, 11.852], [4.41, 3.12, 7.808], [1.981, 0.748, 6.309], [2.802, 1.786, 11.964], [0.499, 1.472, 9.934], [5.574, 8.955, 8.98], [1.529, 0.702, 12.152], [7.337, 3.072, 6.203], [9.196, 7.953, 7.749], [1.437, 8.235, 7.673], [9.127, 9.431, 15.292], [3.73, 5.706, 17.857], [1.968, 9.361, 16.842], [2.136, 0.546, 22.075], [0.384, 6.945, 22.499], [2.339, 3.558, 15.9], [2.14, 9.793, 20.491], [0.056, 9.258, 14.63], [5.637, 9.8, 20.488], [9.135, 0.548, 22.073], [5.637, 7.273, 20.688], [9.163, 10.092, 18.484], [5.636, 0.55, 22.072], [6.258, 5.919, 17.147], [0.162, 0.753, 18.43], [5.636, 2.023, 20.682], [7.379, 1.684, 16.232], [7.388, 8.387, 20.971], [7.387, 4.505, 22.444], [5.636, 5.8, 22.076], [0.388, 3.133, 20.973], [3.888, 4.504, 22.448], [0.364, 3.435, 18.883], [7.644, 7.466, 17.059], [2.132, 4.206, 18.265], [5.657, 0.35, 15.793], [3.789, 8.452, 18.846], [2.726, 7.198, 15.931], [1.089, 5.843, 18.007], [0.387, 4.503, 22.444], [9.137, 7.268, 20.678], [0.625, 8.627, 18.89], [7.39, 6.947, 22.498], [7.403, 8.486, 18.788], [7.387, 3.137, 20.97], [2.137, 7.266, 20.685], [7.297, 3.65, 18.891], [3.885, 8.385, 20.975], [9.123, 4.249, 18.23], [7.387, 9.755, 22.446], [0.385, 9.752, 22.442], [8.738, 2.989, 16.767], [2.137, 2.016, 20.684], [4.952, 4.611, 15.15], [4.019, 0.494, 18.259], [3.884, 6.946, 22.503], [5.475, 4.512, 18.416], [9.138, 2.019, 20.684], [6.471, 3.003, 14.76], [3.909, 3.361, 18.912], [2.157, 7.488, 17.933], [3.886, 3.136, 20.973], [5.866, 9.175, 14.435], [5.638, 3.191, 16.759], [2.03, 0.021, 18.442], [2.136, 5.796, 22.077], [5.636, 4.551, 20.49], [3.886, 1.696, 22.499], [3.888, 9.754, 22.448], [4.652, 6.532, 15.952], [7.386, 1.697, 22.497], [9.134, 9.796, 20.488], [2.129, 2.055, 17.444], [5.48, 9.775, 18.232], [9.138, 4.545, 20.487], [0.386, 1.694, 22.502], [8.868, 6.034, 17.486], [1.994, 8.69, 14.727], [3.099, 1.515, 15.501], [9.136, 5.799, 22.071], [7.355, 0.501, 17.964], [0.388, 8.382, 20.97], [2.139, 4.545, 20.492], [2.545, 2.335, 16.27], [5.214, 7.34, 14.272], [9.262, 8.913, 16.873], [2.11, 3.8, 14.168], [1.684, 7.521, 13.182], [4.152, 0.424, 15.401], [5.616, 8.349, 16.693], [7.813, 8.428, 15.019], [5.675, 3.633, 15.502], [3.767, 9.683, 14.556]]}, "structure_after_r2SCAN": {"cell_angstrom": [10.5, 10.5, 28.0], "elements": "O O O O Si O O Si O Si O Si O O O O O Si Si O O Si Si Si O Si O O O Si O O O Si Si O O O Si O Si O O Si O Si O O Si O O O O O Si O O O O O O Si O Si Si O O O Si O O Si O O Hf O O O O O Hf O Hf Hf O O O Hf Hf O Hf Hf O O Hf Hf O O O O O O O O O Hf O O Hf Hf O O O O O O O Hf O O O Hf Hf Hf O Hf Hf O O O Hf O O O Hf O O O Hf O Hf O Hf O C O O Be O Be O O C O", "tags": "1110101011001110101010100111111101010000011100000000000110011100111100011122121222121121222221111111221212212122121121211121112222122112211121221111111111", "positions_angstrom": [[2.851, 5.502, 11.873], [8.049, 8.433, 9.903], [9.665, 2.085, 12.192], [5.884, 2.443, 5.769], [0.054, 0.928, 11.42], [0.564, 1.267, 5.684], [6.919, 2.106, 12.064], [8.22, 1.629, 8.569], [8.838, 5.996, 9.611], [3.208, 5.916, 10.38], [4.979, 0.571, 7.534], [3.121, 4.092, 7.952], [6.101, 10.103, 12.581], [0.264, 8.554, 10.03], [8.16, 0.297, 14.924], [8.508, 2.124, 5.529], [9.54, 10.113, 11.487], [9.2, 8.319, 6.146], [1.592, 8.142, 9.252], [8.0, 7.351, 5.54], [5.595, 0.78, 10.189], [5.835, 0.018, 8.787], [9.37, 8.611, 10.866], [1.862, 1.843, 9.046], [3.276, 1.653, 5.9], [4.315, 8.041, 9.218], [8.414, 2.212, 10.023], [3.488, 4.705, 9.39], [0.267, 5.394, 11.522], [1.424, 5.909, 12.557], [8.376, 4.404, 11.652], [1.912, 6.629, 9.701], [7.012, 6.582, 7.817], [9.236, 5.746, 11.179], [3.934, 6.487, 6.439], [2.993, 8.943, 9.574], [9.583, 1.3, 7.766], [5.411, 6.386, 5.744], [4.66, 1.943, 6.719], [0.157, 7.94, 5.497], [6.974, 6.236, 6.216], [1.312, 5.165, 13.958], [2.922, 1.979, 10.272], [8.319, 2.759, 11.532], [1.915, 0.639, 7.954], [9.534, 1.0, 6.162], [1.792, 3.168, 8.084], [2.84, 7.321, 5.579], [8.152, 7.243, 8.777], [7.395, 0.229, 8.381], [2.162, 9.77, 5.694], [4.149, 7.168, 7.88], [7.429, 4.682, 5.898], [3.195, 5.057, 6.664], [1.643, 8.293, 6.076], [4.271, 1.367, 12.372], [4.474, 6.95, 10.404], [9.048, 9.944, 5.895], [7.467, 2.858, 7.811], [9.126, 7.286, 11.842], [2.284, 2.963, 12.829], [5.752, 0.981, 11.787], [4.41, 3.12, 7.808], [1.981, 0.748, 6.309], [2.755, 1.769, 11.908], [0.506, 1.482, 9.951], [5.592, 8.957, 9.0], [1.523, 0.62, 12.136], [7.337, 3.072, 6.203], [9.196, 7.953, 7.749], [1.437, 8.235, 7.673], [8.76, 9.295, 14.901], [3.343, 5.635, 17.437], [1.564, 9.323, 16.422], [1.735, 0.461, 21.652], [-0.018, 6.86, 22.076], [2.005, 3.443, 15.624], [1.738, 9.708, 20.068], [-0.315, 9.169, 14.227], [5.236, 9.715, 20.064], [8.734, 0.462, 21.65], [5.235, 7.188, 20.265], [8.799, 9.973, 18.065], [5.235, 0.465, 21.648], [5.866, 5.792, 16.672], [-0.238, 0.662, 18.079], [5.235, 1.938, 20.258], [7.013, 1.578, 15.866], [6.986, 8.302, 20.548], [6.986, 4.419, 22.021], [5.235, 5.714, 21.653], [-0.013, 3.047, 20.55], [3.486, 4.419, 22.024], [-0.029, 3.362, 18.459], [7.251, 7.348, 16.649], [1.734, 4.136, 17.846], [5.275, 0.218, 15.57], [3.387, 8.369, 18.414], [2.4, 7.215, 15.516], [0.709, 5.77, 17.552], [-0.015, 4.417, 22.021], [8.736, 7.183, 20.255], [0.24, 8.543, 18.468], [6.988, 6.862, 22.075], [6.99, 8.384, 18.362], [6.986, 3.052, 20.547], [1.735, 7.18, 20.262], [6.895, 3.563, 18.473], [3.484, 8.3, 20.552], [8.721, 4.148, 17.815], [6.986, 9.67, 22.023], [-0.016, 9.667, 22.018], [8.35, 2.911, 16.335], [1.735, 1.93, 20.26], [4.49, 4.436, 14.758], [3.629, 0.407, 17.924], [3.483, 6.86, 22.08], [5.071, 4.441, 17.993], [8.736, 1.933, 20.26], [6.002, 2.82, 14.387], [3.508, 3.291, 18.492], [1.787, 7.411, 17.484], [3.485, 3.051, 20.55], [5.518, 9.027, 14.122], [5.23, 3.074, 16.392], [1.639, -0.08, 18.057], [1.735, 5.711, 21.653], [5.235, 4.466, 20.066], [3.485, 1.61, 22.076], [3.487, 9.669, 22.025], [4.254, 6.398, 15.481], [6.984, 1.612, 22.073], [8.733, 9.711, 20.065], [1.708, 1.9, 17.089], [5.103, 9.722, 17.76], [8.736, 4.46, 20.064], [-0.015, 1.609, 22.079], [8.464, 5.943, 17.127], [1.664, 8.739, 14.335], [2.742, 1.397, 15.175], [8.735, 5.713, 21.647], [6.996, 0.428, 17.602], [-0.014, 8.297, 20.547], [1.738, 4.459, 20.068], [2.179, 2.197, 15.953], [4.9, 7.199, 13.844], [8.897, 8.772, 16.473], [1.908, 3.806, 13.988], [1.489, 7.518, 12.833], [3.837, 0.358, 15.005], [5.234, 8.222, 16.254], [7.468, 8.272, 14.627], [5.228, 3.474, 15.128], [3.48, 9.632, 14.154]]}, "run_times": ["melt and quench of 2 cells with the learned potential PET-MAD, 64 runs (154 atoms): 2,190 to 4,213 s each on 4 vCPUs (AMD EPYC, Intel Xeon).", "r²SCAN relaxation, 121 runs (154 atoms): 111 to 4,008 s each on 16 vCPUs (AMD EPYC, Intel Xeon).", "HSE06 single point, 4 runs (154 atoms): 328 to 388 s each on 16 vCPUs (AMD EPYC)."]}